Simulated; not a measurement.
{"formula": "Ba5Au", "space_group": "P4/mmm", "property": "magnetic moments under pressure", "method": {"name": "r²SCAN, from cells of slightly less and more volume with the shape and atoms relaxed, at 0 K", "program": "dft", "known_error": "In our tests of r²SCAN on three strongly magnetic metals, the net moment's fall with pressure was within 12% of the measured one in two of them, but three times too small in YFe₂, and in 29 crystals whose d ln m/d ln V was 1 or more, another meta-GGA found no magnetic order in half, and typically differed by a factor of two in the rest."}, "notes": ["The values leave out spin–orbit coupling."], "caution": "Some of these results are doubtful; see the notes after them.", "values": {"hydrostatic_bulk_modulus_GPa": 12.4}, "structure": {"cell": {"a": 4.178, "c": 18.31}, "sites": [["Ba", "1a", 0, 0, 0], ["Ba", "2g", 0, 0, 0.3989], ["Ba", "2h", 0.5, 0.5, 0.1958], ["Au", "1d", 0.5, 0.5, 0.5]], "relaxed_in": "r²SCAN", "starting_structure": "a calculated one from the Alexandria database"}, "ground_state": {"method": "r²SCAN", "program": "dft", "energy_above_hull_meV_per_atom": 32, "magnetic_order": "antiferromagnetic", "kind_of_order_is_decided_in_this_method": false}, "notes_on_the_results": {"notes": ["With 2% less and more volume (steps of 0.02 in ln V), and the shape and atoms relaxed, in the same magnetic order, the pressure changes by +0.26 and −0.24 GPa, which is a bulk modulus of 12.4 GPa. Each 1% of volume changes a by 0.31% and c by 0.37%.", "The integral of the spin density's size, which is 0.42 μB per atom, changes by 0.00% when squeezed and by 0.00% when stretched, so d ln m/d ln V is 0.00.", "A small strain leads to a lower energy, so the structure may be unstable, and these results are for it with its symmetry kept.", "The remaining notes are on the crystal's structure and ground state.", "The magnetic order is undecided, since the lowest states are too close to rank with confidence. Only some starts reach its moments, and DFT often gives such a metal moments that the real one lacks, so this one's may not be real.", "In its magnetic order, a distortion shifts atoms by up to 0.08 Å, which is averaged out in the structure that is given."]}, "run_times": {"this_property": ["r²SCAN relaxation in a fixed cell, 6 runs (12 atoms, 144 k-points, spin-polarised): from 3.1 min (1 step) to 7.3 min (3 steps) on 16 vCPUs (Intel Xeon), summing to 33 min."]}}